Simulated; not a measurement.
{"material": "amorphous SiO₂/largely crystalline HfO₂ with an oxide layer of 75% Lu and 25% Ca", "family": "dipole layers between amorphous silica and largely crystalline hafnia", "design": {"dopant": "Ca", "codopant": "Lu", "share": 75}, "added_cations_1e14_per_cm2": {"Ca": 1.81, "Lu": 5.44}, "method": "Learned potentials made this structure. NEP89 quenched the two films, and PET-MAD relaxed them, and then, with every mass set to 25 u, melted the middle of the stack at 5000 K, held it at 3200 K for 4.5 ps, cooled it to 1400 K in 9 ps and then to 100 K, and relaxed it. r²SCAN at 500 eV (PAW, Γ point, dipole correction) then relaxed it for up to 12 steps, towards 0.12 eV/Å. Atoms tagged 0 stayed where the potentials put them, and those tagged 2 moved as one body. The undoped stacks' and crystalline oxides' values were calculated beforehand in the DFT code, with the same PAW files. A threshold shift is the vacuum step of a blank, which is the same stack with a layer of HfO₂, less this stack's.", "check_against_measurements": "This method missed its check: for six elements, differences between mean shifts were 0.32 V off, where 0.25 was allowed and predicting no change gives 0.44. That supports a large change's direction, and not its size. The other quantities are unchecked. No measured shift was compared for Ca. No measured shift was compared for Lu.", "limits": "There is no silicon channel, gate metal or fixed charge, and the layer was put at the interface by hand. The potentials have no explicit long-range electrostatics. PET-MAD's energies favour large dipoles more than r²SCAN's do, so it probably exaggerates differences between layers. The slab's free faces can set its gap. The melt's height is fixed by an assumed volume for each oxide, which the added thickness mostly repeats.", "note": "This is one small glass. Its step scatters from glass to glass by 0.6 to 1.2 V, depending on the layer, so only the mean of many is a prediction. A state's shares are as the DFT code divides it among the atoms, and another division would give other shares.", "zero_of_the_shifts": "The blank only adds HfO₂ to HfO₂, which should shift nothing, yet its vacuum step lies 0.26 ± 0.05 V from that of the stack with no layer, for an unknown cause. So the zero of these shifts is unsure by about that much, and those from the blank were mostly more negative than the measured ones.", "threshold_shift_of_all_cells_V": {"mean": -0.442, "standard_error": 0.078, "cells": 128, "mean_from_the_stack_with_no_layer": -0.178}, "r2SCAN": {"vacuum_step_hafnia_less_silica_eV": -2.241, "slab_gap_eV": 3.023, "highest_filled_state_shares": {"O": 0.95, "Si": 0.04, "Hf": 0.0, "Lu": 0.0, "Ca": 0.01}, "lowest_empty_state_shares": {"O": 0.39, "Si": 0.0, "Hf": 0.6, "Lu": 0.0, "Ca": 0.0}, "threshold_shift_V": 0.4, "largest_force_left_eV_per_angstrom": 0.084, "dopants": {"Ca": {"effective_coordination_number": 4.24, "oxygen_bond_angstrom": 2.292, "share_of_its_oxygens_on_Si": 0.82, "share_of_its_oxygens_on_Hf": 0.36}, "Lu": {"effective_coordination_number": 5.0, "oxygen_bond_angstrom": 2.195, "share_of_its_oxygens_on_Si": 0.44, "share_of_its_oxygens_on_Hf": 0.7}}, "Si_O_Si_bridges": 42, "oxygens_on_one_Si": 13, "O_O_bonds": 0}, "structure_from_the_learned_potentials": {"cell_angstrom": [10.5, 10.5, 29.0], "elements": "O Si O Si O O Si Si O Si O Si O O O O Si O O O O Si Si O O O Si O O O O O Si O O O O Si O O O O Si O O Si Si Si O O O Si O O Si O O O O O O Si Si O O O O O Si Si Si Si O Hf O O Hf O O O Hf Hf O O O Hf O Hf O Hf O O Hf O O O O Hf O O O O O Hf Hf O O Hf Hf O O Hf Hf O Hf O O Hf O O O O O O O O Hf O Hf O Hf O O O O O O Hf O O O Hf Hf Hf Lu O Lu O O Lu O Lu O Lu O Ca Lu O O O O O Ca", "tags": "0011100001111100010101111001100101010111011010111111001101100000000000111122222221121211112122221211111121212222222221211112222111221212111121111111111111111111111", "positions_angstrom": [[10.264, 2.8, 5.452], [2.263, 7.018, 6.997], [5.213, 5.542, 13.079], [9.105, 0.889, 16.154], [2.939, 6.877, 11.381], [3.798, 2.827, 8.242], [10.419, 5.594, 7.492], [8.931, 3.667, 5.961], [3.517, 6.931, 5.994], [6.433, 6.607, 13.37], [4.771, 1.104, 10.133], [3.822, 2.406, 9.838], [9.46, 6.722, 13.801], [4.091, 8.923, 9.97], [2.628, 7.058, 8.577], [5.298, 7.05, 7.817], [6.586, 6.3, 8.41], [8.44, 1.746, 14.894], [7.691, 7.498, 8.475], [9.096, 6.806, 10.709], [1.378, 5.684, 6.813], [7.534, 1.831, 13.549], [6.892, 9.523, 12.586], [9.159, 2.596, 9.988], [0.394, 0.354, 10.961], [4.754, 1.205, 6.3], [3.985, 2.627, 6.637], [6.346, 9.751, 11.052], [3.713, 3.548, 14.168], [5.816, 10.239, 8.271], [1.142, 0.468, 6.082], [6.102, 8.211, 13.253], [9.658, 3.0, 8.522], [6.553, 0.442, 13.524], [2.437, 2.69, 6.089], [2.333, 0.884, 12.792], [10.167, 6.987, 8.269], [9.309, 6.081, 12.175], [4.284, 3.599, 10.835], [9.211, 1.965, 17.417], [7.506, 3.908, 5.175], [1.455, 8.522, 10.477], [5.264, 10.084, 9.848], [3.308, 9.922, 7.392], [8.48, 1.901, 12.256], [5.055, 7.336, 6.23], [0.419, 9.641, 9.918], [9.06, 7.568, 9.318], [6.316, 5.707, 9.842], [9.102, 4.408, 11.951], [9.424, 9.11, 9.671], [1.692, 7.082, 12.571], [1.452, 8.335, 6.488], [1.031, 9.946, 8.489], [2.862, 7.841, 10.005], [2.334, 1.938, 10.262], [5.306, 8.948, 6.006], [2.392, 6.182, 13.753], [7.574, 6.144, 12.391], [5.923, 6.235, 5.365], [10.247, 4.506, 8.674], [1.723, 9.815, 7.067], [6.281, 4.722, 5.936], [6.855, 5.044, 7.425], [4.933, 3.802, 6.008], [8.547, 2.899, 7.344], [9.44, 5.187, 6.271], [0.447, 2.175, 7.937], [0.943, 2.064, 6.368], [4.836, 10.209, 6.965], [1.516, 1.391, 11.56], [9.541, 2.919, 11.547], [5.365, 8.881, 16.103], [0.862, 8.909, 17.751], [0.592, 6.354, 23.762], [0.587, 8.795, 23.824], [9.342, 2.408, 23.401], [2.338, 6.403, 21.803], [4.088, 6.352, 23.76], [2.339, 1.155, 21.819], [2.338, 7.649, 23.392], [5.896, 7.034, 16.547], [9.513, 9.872, 18.307], [9.339, 9.128, 22.01], [5.457, 7.982, 18.451], [5.841, 2.407, 23.401], [5.838, 0.12, 18.074], [5.652, 1.288, 19.739], [9.197, 5.06, 18.05], [2.267, 6.479, 19.669], [5.836, 6.407, 21.802], [0.523, 6.119, 12.008], [0.591, 4.99, 22.285], [2.339, 3.873, 22.004], [7.59, 8.796, 23.825], [0.59, 3.552, 23.82], [7.427, 2.323, 19.463], [9.339, 7.651, 23.394], [1.306, 8.504, 13.257], [2.674, 8.185, 18.832], [7.737, 7.687, 19.66], [0.106, 7.754, 16.161], [2.123, 0.053, 18.061], [9.225, 6.364, 19.727], [4.089, 10.242, 22.301], [0.575, 0.126, 20.25], [9.342, 6.403, 21.806], [0.569, 4.21, 18.067], [7.591, 10.243, 22.304], [5.841, 3.878, 22.006], [7.591, 1.11, 23.778], [2.34, 2.405, 23.402], [0.589, 10.242, 22.302], [9.343, 3.873, 22.002], [7.593, 4.99, 22.283], [0.593, 1.108, 23.778], [4.088, 8.794, 23.822], [9.387, 1.022, 19.521], [4.091, 1.108, 23.777], [4.372, 5.804, 15.911], [4.1, 5.673, 20.124], [10.413, 0.053, 15.617], [7.856, 10.357, 16.447], [5.841, 9.132, 22.014], [7.593, 3.552, 23.816], [5.84, 1.159, 21.819], [5.839, 7.65, 23.392], [0.774, 2.464, 19.067], [7.486, 9.214, 18.237], [7.659, 10.389, 20.07], [4.089, 4.989, 22.285], [2.338, 9.128, 22.01], [7.558, 5.146, 20.193], [9.34, 1.154, 21.82], [0.551, 5.161, 20.086], [7.588, 6.355, 23.756], [4.048, 2.368, 19.387], [2.366, 1.224, 19.667], [2.194, 5.368, 18.005], [4.061, 10.412, 20.152], [4.089, 3.551, 23.818], [5.313, 4.191, 14.938], [3.939, 9.469, 17.606], [5.959, 6.409, 19.682], [2.229, 6.31, 15.884], [3.89, 0.469, 16.186], [5.888, 0.686, 15.864], [0.484, 4.85, 16.139], [6.566, 3.112, 13.583], [3.344, 4.667, 12.46], [0.269, 7.492, 19.072], [9.952, 8.824, 14.173], [6.225, 5.458, 17.931], [9.256, 6.187, 15.892], [6.848, 6.089, 14.921], [2.343, 10.403, 14.71], [7.428, 3.666, 17.929], [6.109, 2.91, 16.344], [2.53, 8.497, 16.371], [0.576, 2.705, 11.968], [7.857, 7.596, 16.949], [8.453, 9.348, 12.826], [6.565, 4.288, 11.328]]}, "structure_after_r2SCAN": {"cell_angstrom": [10.5, 10.5, 29.0], "elements": "O Si O Si O O Si Si O Si O Si O O O O Si O O O O Si Si O O O Si O O O O O Si O O O O Si O O O O Si O O Si Si Si O O O Si O O Si O O O O O O Si Si O O O O O Si Si Si Si O Hf O O Hf O O O Hf Hf O O O Hf O Hf O Hf O O Hf O O O O Hf O O O O O Hf Hf O O Hf Hf O O Hf Hf O Hf O O Hf O O O O O O O O Hf O Hf O Hf O O O O O O Hf O O O Hf Hf Hf Lu O Lu O O Lu O Lu O Lu O Ca Lu O O O O O Ca", "tags": "0011100001111100010101111001100101010111011010111111001101100000000000111122222221121211112122221211111121212222222221211112222111221212111121111111111111111111111", "positions_angstrom": [[10.264, 2.8, 5.452], [2.263, 7.018, 6.997], [5.06, 5.409, 12.89], [8.862, 0.682, 15.979], [2.875, 6.818, 11.321], [3.798, 2.827, 8.242], [10.419, 5.594, 7.492], [8.931, 3.667, 5.961], [3.517, 6.931, 5.994], [6.294, 6.441, 13.172], [4.644, 1.022, 10.117], [3.788, 2.371, 9.807], [9.356, 6.553, 13.653], [4.047, 8.892, 9.96], [2.628, 7.058, 8.577], [5.298, 7.05, 7.817], [6.586, 6.3, 8.41], [8.324, 1.637, 14.748], [7.691, 7.498, 8.475], [9.016, 6.782, 10.67], [1.378, 5.684, 6.813], [7.4, 1.706, 13.418], [6.799, 9.393, 12.483], [9.156, 2.513, 9.949], [0.38, 0.343, 10.921], [4.754, 1.205, 6.3], [3.985, 2.627, 6.637], [6.316, 9.69, 10.96], [3.555, 3.391, 13.932], [5.816, 10.239, 8.271], [1.142, 0.468, 6.082], [6.004, 8.056, 13.085], [9.658, 3.0, 8.522], [6.428, 0.313, 13.394], [2.437, 2.69, 6.089], [2.348, 0.786, 12.71], [10.167, 6.987, 8.269], [9.224, 5.948, 12.055], [4.337, 3.55, 10.752], [8.935, 1.727, 17.266], [7.506, 3.908, 5.175], [1.412, 8.486, 10.461], [5.213, 10.04, 9.808], [3.308, 9.922, 7.392], [8.376, 1.774, 12.15], [5.055, 7.336, 6.23], [0.397, 9.621, 9.897], [9.052, 7.566, 9.3], [6.274, 5.715, 9.83], [9.04, 4.289, 11.865], [9.403, 9.1, 9.67], [1.58, 6.975, 12.447], [1.452, 8.335, 6.488], [1.031, 9.946, 8.489], [2.827, 7.824, 9.991], [2.269, 2.069, 10.295], [5.306, 8.948, 6.006], [2.251, 6.044, 13.613], [7.479, 5.972, 12.266], [5.923, 6.235, 5.365], [10.247, 4.506, 8.674], [1.723, 9.815, 7.067], [6.281, 4.722, 5.936], [6.855, 5.044, 7.425], [4.933, 3.802, 6.008], [8.547, 2.899, 7.344], [9.44, 5.187, 6.271], [0.447, 2.175, 7.937], [0.943, 2.064, 6.368], [4.836, 10.209, 6.965], [1.488, 1.364, 11.545], [9.48, 2.794, 11.52], [5.113, 8.702, 15.87], [0.583, 8.696, 17.553], [0.266, 6.07, 23.46], [0.26, 8.511, 23.522], [9.015, 2.124, 23.099], [2.011, 6.119, 21.501], [3.761, 6.068, 23.458], [2.012, 0.871, 21.517], [2.011, 7.365, 23.09], [5.622, 6.855, 16.283], [9.2, 9.624, 18.072], [9.012, 8.844, 21.708], [5.149, 7.75, 18.191], [5.514, 2.123, 23.099], [5.576, -0.11, 17.823], [5.346, 1.047, 19.459], [8.909, 4.827, 17.767], [1.945, 6.229, 19.396], [5.509, 6.123, 21.501], [0.448, 5.991, 11.852], [0.264, 4.706, 21.983], [2.012, 3.589, 21.702], [7.263, 8.512, 23.523], [0.263, 3.268, 23.518], [7.102, 2.081, 19.246], [9.012, 7.367, 23.092], [1.16, 8.374, 13.161], [2.369, 7.946, 18.601], [7.408, 7.435, 19.41], [-0.143, 7.496, 16.009], [1.827, -0.161, 17.801], [8.903, 6.133, 19.434], [3.762, 9.958, 21.999], [0.274, -0.151, 19.956], [9.015, 6.119, 21.504], [0.285, 3.96, 17.793], [7.264, 9.959, 22.002], [5.514, 3.594, 21.704], [7.264, 0.826, 23.476], [2.013, 2.121, 23.1], [0.262, 9.958, 22.0], [9.016, 3.589, 21.7], [7.266, 4.706, 21.981], [0.266, 0.824, 23.476], [3.76, 8.51, 23.52], [9.082, 0.766, 19.274], [3.764, 0.824, 23.475], [4.12, 5.627, 15.686], [3.78, 5.41, 19.834], [10.2, -0.15, 15.517], [7.595, 10.162, 16.182], [5.514, 8.848, 21.712], [7.266, 3.268, 23.514], [5.513, 0.875, 21.517], [5.512, 7.366, 23.09], [0.498, 2.231, 18.827], [7.2, 8.983, 17.976], [7.342, 10.131, 19.811], [3.762, 4.705, 21.983], [2.011, 8.844, 21.709], [7.243, 4.871, 19.884], [9.013, 0.87, 21.518], [0.227, 4.896, 19.793], [7.261, 6.071, 23.454], [3.743, 2.126, 19.121], [2.06, 1.0, 19.392], [1.9, 5.124, 17.743], [3.755, 10.144, 19.838], [3.762, 3.267, 23.516], [5.122, 4.027, 14.738], [3.662, 9.256, 17.403], [5.638, 6.16, 19.383], [1.963, 6.13, 15.694], [3.624, 0.291, 16.031], [5.606, 0.503, 15.644], [0.205, 4.606, 15.884], [6.444, 2.992, 13.429], [3.176, 4.553, 12.247], [-0.035, 7.261, 18.863], [9.802, 8.625, 14.083], [5.948, 5.242, 17.642], [8.973, 5.943, 15.68], [6.674, 5.89, 14.733], [2.096, 10.245, 14.576], [7.152, 3.458, 17.734], [5.862, 2.702, 16.138], [2.267, 8.308, 16.154], [0.49, 2.6, 12.038], [7.6, 7.377, 16.737], [8.35, 9.226, 12.746], [6.527, 4.148, 11.17]]}, "run_times": ["melt and quench of 2 cells with the learned potential PET-MAD, 64 runs (163 atoms): 2,431 to 6,362 s each on 4 vCPUs (AMD EPYC, Intel Xeon).", "r²SCAN relaxation, 128 runs (163 atoms): 152 to 1,458 s each on 16 vCPUs (AMD EPYC, Intel Xeon).", "HSE06 single point, 4 runs (163 atoms): 861 to 1,273 s each on 16 vCPUs (AMD EPYC, Intel Xeon)."]}